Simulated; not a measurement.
{"formula": "Ca3MoO6", "space_group": "R-3", "property": "phonon spectrum", "method": {"name": "harmonic phonons by finite displacements in r²SCAN", "program": "The DFT code for the forces and phonopy 4.13 for the interpolation, with our own scripts for the force constants and sums", "known_error": "In our tests of r²SCAN on insulators without moments, the highest optical frequency at Γ, without any longitudinal shift, was typically 1.3% from the measured one (91 crystals) and the entropy at 298 K 1.2% (62), with nine in ten within about 6 and 4%, but one soft polar mode was 30% too low."}, "notes": ["The force constants are from frozen waves at 4 distinct wavevectors, on a superlattice that is at least 13 Å across.", "The LO–TO splitting is from Born charges and ε∞ found by perturbation theory with r²SCAN.", "The sums over the modes are given whether or not the crystal survives to each temperature, and leave out anharmonicity and thermal expansion.", "An instability between the calculated wavevectors could be missed, as could a weak one to a uniform strain.", "The Debye temperature is that of a Debye spectrum with the same mean frequency, and can lie far from the usual one, which rests on the sound waves.", "The dispersion's lines are in the reciprocal axes of the conventional cell, and run from Γ up to the wave that doubles the primitive cell. A point with * is interpolated, which is least sure for the lowest branches, and can make a real mode imaginary. At ζ = 0 the longitudinal modes have their shift for that direction.", "Wavevectors q are in the reciprocal axes of the conventional cell.", "The remaining notes are on the crystal's structure and ground state.", "The gap in r²SCAN is typically 20 to 30% too narrow, by our tests."], "structure": {"cell": {"a": 9.346, "c": 10.939}, "sites": [["Ca", "18f", 0.0422, 0.2699, 0.2047], ["Mo", "3a", 0, 0, 0], ["Mo", "3b", 0, 0, 0.5], ["O", "18f", 0.0264, 0.1776, 0.8962], ["O", "18f", 0.027, 0.1851, 0.4037]], "relaxed_in": "r²SCAN", "starting_structure": "a calculated one from the Alexandria database"}, "values": {"has_imaginary_modes": false, "highest_frequency_cm-1": 783, "optical_frequencies_at_gamma_cm-1": [112, 112, 118, 153, 153, 189, 189, 195, 198, 206, 226, 226, 229, 229, 235, 238, 238, 246, 252, 266, 266, 276, 276, 296, 296, 298, 298, 301, 307, 315, 317, 317, 327, 369, 374, 374, 427, 432, 432, 433, 433, 435, 440, 468, 468, 502, 534, 534, 559, 559, 561, 573, 573, 623, 623, 763, 778], "frequencies_at_zone_boundary_cm-1": {"q = (1/2, 0, 1/2)": [79, 84, 89, 96, 132, 147, 153, 160, 167, 175, 184, 188, 199, 204, 207, 221, 225, 239, 246, 246, 248, 256, 259, 264, 270, 273, 286, 287, 305, 309, 312, 316, 317, 323, 323, 334, 389, 391, 398, 402, 421, 429, 437, 442, 454, 466, 466, 472, 512, 532, 546, 549, 563, 573, 593, 602, 684, 697, 765, 780], "q = (0, 1/2, 1)": [90, 96, 105, 110, 126, 137, 141, 157, 162, 184, 187, 195, 198, 204, 210, 224, 226, 233, 240, 246, 250, 253, 266, 270, 270, 285, 286, 288, 289, 296, 299, 303, 309, 310, 323, 339, 377, 393, 399, 410, 425, 429, 441, 446, 456, 461, 463, 477, 514, 540, 543, 549, 557, 588, 602, 618, 679, 699, 766, 781], "q = (0, 0, 3/2)": [107, 107, 115, 115, 124, 124, 152, 152, 163, 163, 165, 191, 196, 196, 225, 225, 243, 247, 247, 250, 263, 266, 266, 266, 266, 277, 277, 281, 296, 296, 300, 300, 301, 310, 344, 356, 381, 388, 404, 404, 407, 407, 435, 458, 458, 467, 467, 468, 527, 527, 547, 547, 583, 635, 635, 651, 651, 655, 767, 782]}, "dispersion_cm-1": {"(ζ, 0, 0)": {"ζ = 0": [0, 0, 0, 112, 112, 118, 153, 157, 189, 189, 195, 198, 206, 227, 227, 229, 235, 238, 238, 246, 252, 252, 266, 266, 276, 280, 296, 296, 298, 301, 307, 312, 315, 317, 319, 327, 369, 374, 427, 429, 432, 433, 433, 435, 440, 466, 468, 468, 502, 534, 559, 559, 561, 569, 573, 623, 623, 729, 763, 778], "ζ = 3/4*": [89, 96, 102, 116, 131, 138, 144, 152, 164, 173, 183, 184, 193, 207, 215, 219, 231, 233, 241, 249, 255, 256, 264, 269, 273, 275, 281, 291, 296, 302, 303, 307, 310, 316, 336, 340, 382, 392, 398, 404, 409, 428, 438, 451, 458, 459, 466, 469, 521, 529, 545, 547, 562, 585, 616, 626, 676, 688, 765, 781], "ζ = 3/2": [90, 96, 105, 110, 126, 137, 141, 157, 162, 184, 187, 195, 198, 204, 210, 224, 226, 233, 240, 246, 250, 253, 266, 270, 270, 285, 286, 288, 289, 296, 299, 303, 309, 310, 323, 339, 377, 393, 399, 410, 425, 429, 441, 446, 456, 461, 463, 477, 514, 540, 543, 549, 557, 588, 602, 618, 679, 699, 766, 781]}, "(ζ, ζ, 0)": {"ζ = 0": [0, 0, 0, 112, 112, 118, 153, 157, 189, 189, 195, 198, 206, 227, 227, 229, 235, 238, 238, 246, 252, 252, 266, 266, 276, 280, 296, 296, 298, 301, 307, 312, 315, 317, 319, 327, 369, 374, 427, 429, 432, 433, 433, 435, 440, 466, 468, 468, 502, 534, 559, 559, 561, 569, 573, 623, 623, 729, 763, 778], "ζ = 1/3*": [78, 88, 103, 116, 127, 139, 150, 157, 158, 180, 186, 193, 197, 204, 213, 218, 229, 237, 239, 246, 251, 260, 266, 268, 274, 277, 282, 286, 297, 301, 306, 311, 315, 317, 324, 337, 374, 392, 399, 402, 428, 436, 439, 445, 452, 460, 465, 475, 513, 540, 543, 549, 558, 581, 593, 624, 666, 707, 766, 780], "ζ = 1/2": [90, 96, 105, 110, 126, 137, 141, 157, 162, 184, 187, 195, 198, 204, 210, 224, 226, 233, 240, 246, 250, 253, 266, 270, 270, 285, 286, 288, 289, 296, 299, 303, 309, 310, 323, 339, 377, 393, 399, 410, 425, 429, 441, 446, 456, 461, 463, 477, 514, 540, 543, 549, 557, 588, 602, 618, 679, 699, 766, 781]}, "(0, 0, ζ)": {"ζ = 0": [0, 0, 0, 112, 112, 118, 153, 153, 189, 189, 195, 200, 206, 227, 227, 229, 229, 235, 238, 238, 246, 266, 266, 276, 276, 284, 296, 296, 298, 298, 301, 309, 315, 317, 317, 344, 374, 374, 404, 427, 432, 432, 433, 433, 435, 460, 468, 468, 525, 534, 534, 559, 559, 573, 573, 623, 623, 731, 763, 778], "ζ = 3/4*": [68, 68, 103, 120, 129, 129, 151, 151, 173, 175, 175, 194, 198, 198, 201, 224, 224, 240, 240, 248, 255, 255, 265, 270, 270, 276, 290, 290, 300, 300, 304, 310, 316, 316, 332, 345, 387, 387, 396, 414, 414, 417, 435, 450, 450, 458, 468, 468, 526, 526, 539, 551, 551, 587, 587, 653, 653, 697, 763, 781], "ζ = 3/2": [107, 107, 115, 115, 124, 124, 152, 152, 163, 163, 165, 191, 196, 196, 225, 225, 243, 247, 247, 250, 263, 266, 266, 266, 266, 277, 277, 281, 296, 296, 300, 300, 301, 310, 344, 356, 381, 388, 404, 404, 407, 407, 435, 458, 458, 467, 467, 468, 527, 527, 547, 547, 583, 635, 635, 651, 651, 655, 767, 782]}}, "density_of_states": {"bin_width_cm-1": 40, "percent_of_modes": [0, 1, 5, 6, 8, 9, 13, 13, 4, 5, 7, 8, 1, 6, 4, 2, 2, 2, 0, 3]}, "mean_frequency_cm-1": 345, "mean_frequency_by_element_cm-1": {"Ca": 235, "Mo": 258, "O": 415}, "debye_temperature_of_the_mean_frequency_K": 662, "widest_gap_cm-1": 32, "branch_groups": [{"branches": 36, "range_cm-1": [0, 356], "kinetic_energy_percent": {"Ca": 47, "O": 42, "Mo": 11}}, {"branches": 12, "range_cm-1": [369, 477], "kinetic_energy_percent": {"O": 82, "Mo": 11}}, {"branches": 10, "range_cm-1": [502, 731], "kinetic_energy_percent": {"O": 92}}, {"branches": 1, "range_cm-1": [763, 768], "kinetic_energy_percent": {"O": 98}}, {"branches": 1, "range_cm-1": [778, 783], "kinetic_energy_percent": {"O": 99}}], "zero_point_energy_meV_per_atom": 64.2, "vibrational_free_energy_meV_per_atom": {"50 K": 64, "100 K": 63, "200 K": 55, "298 K": 39, "600 K": -45, "1000 K": -213}, "vibrational_entropy_J_per_K_mol_atoms": {"50 K": 0.8, "100 K": 3.8, "200 K": 11.8, "298 K": 18.8, "600 K": 34.0, "1000 K": 46.2}, "isochoric_heat_capacity_J_per_K_mol_atoms": {"50 K": 2.1, "100 K": 7.4, "200 K": 15.5, "298 K": 19.5, "600 K": 23.3, "1000 K": 24.3}, "isochoric_specific_heat_at_298_K_J_per_g_K": 0.625, "mean_on_site_force_constant_N_per_m": {"Ca": 149, "Mo": 534, "O": 189}, "rms_displacement_along_one_axis_at_298_K_Å": {"Ca": 0.079, "Mo": 0.065, "O": 0.084}, "rms_displacement_along_one_axis_at_0_K_Å": {"Ca": 0.046, "Mo": 0.032, "O": 0.057}, "rms_displacement_by_axis_at_298_K_Å": {"Ca": {"c": 0.083, "perpendicular to c": 0.076}, "Mo": {"c": 0.067, "perpendicular to c": 0.064}, "O": {"c": 0.088, "perpendicular to c": 0.082}}}, "ground_state": {"method": "r²SCAN", "program": "dft", "energy_above_hull_meV_per_atom": 0, "magnetic_order": "none"}, "notes_on_the_results": {"notes": ["The optical frequencies at Γ are without the shift of the longitudinal modes, which takes none above the highest.", "The zone's boundary is listed only where a wave doubles the cell. The softest mode there has 40% of its kinetic energy on Ca, 37% on Mo and 24% on O. Mo moves furthest."]}, "run_times": {"this_property": ["r²SCAN single point (20 atoms, 4×4×4 k-mesh): 11 s on 4 vCPUs (AMD EPYC).", "r²SCAN single point, 95 runs: from 8 s (20 atoms, 4×4×4 k-mesh) to 46 s (40 atoms, 32 k-points) on 16 vCPUs, summing to 29 min.", "r²SCAN DFPT permittivity and Born charges with their ground state (20 atoms, 54 k-points, further k-points of its own for the field's response): 13 s on 16 vCPUs (AMD EPYC).", "phonopy, phonon spectrum and thermal properties from given force constants (20 atoms): 5 s on 4 vCPUs (AMD EPYC).", "phonopy, phonon density of states from given force constants (20 atoms): 2 s on 4 vCPUs (Intel Xeon).", "phonopy, phonon dispersion from given force constants (20 atoms): 2 s on 4 vCPUs (Intel Xeon).", "Together these used 7.7 vCPU-hours."]}}